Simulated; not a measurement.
{"formula": "La3Pd4Au2", "space_group": "C2/m", "property": "optical response and colour of a metal", "method": {"name": "r²SCAN", "program": "dft", "known_error": "In our tests on 21 metals, its reflectance near 633 nm missed the measured one by 4 percentage points in the median, but by 19 to 28 in copper, TiN and AuAl₂, and in an earlier test by 38 in VN."}, "notes": ["The spectrum is that of independent particles, without local fields or spin–orbit coupling. The free electrons' damping isn't calculated, but taken as 0.1 eV. The transitions between bands are smeared by 0.1 eV, and their lifetimes, which would smooth peaks and dips, are left out.", "A reflectance is a flat surface's at normal incidence, and the colour is that of its mirror reflection in daylight. They and ε are means over polarisations. The film is free-standing and has that mean ε, and the sunlight is AM1.5G. The sphere is far smaller than the wavelength, and a value for a range is a mean over photon energy. The dip is the lowest clear local minimum from 390 to 750 nm, and its place is only rough.", "r²SCAN puts the filled d bands of Au too high, so any transitions from them begin too low, in a true metal by some tenths of an eV. r²SCAN misplaces the f levels of La, so the transitions from or to them are unreliable.", "The lowest plasmon is taken as the first energy at which ε₁ rises through zero with an ε₂ under 2, or under 5 if that zero is sharp. The strongest peak of energy loss can lie far higher. Over 8 eV ε₁ often grazes zero, so the plasmon can be many eV wide, and another zero could have counted. Its energy hasn't been tested against measurement."], "structure": {"cell": {"a": 11.358, "b": 4.337, "c": 9.271, "beta": 114.99}, "sites": [["La", "2a", 0, 0, 0], ["La", "4i", 0.3519, 0, 0.3141], ["Pd", "4i", 0.0804, 0, 0.4283], ["Pd", "4i", 0.2893, 0, 0.9467], ["Au", "4i", 0.3641, 0, 0.7054]], "relaxed_in": "r²SCAN", "starting_structure": "a calculated one from the Alexandria database"}, "values": {"unscreened_plasma_energy_of_free_electrons_eV": 3.47, "least_unscreened_plasma_energy_over_polarisations_eV": 2.91, "polarisation_of_plasmon_and_onset": "in the direction in which the crystal conducts best", "lowest_plasmon_eV": 10.3, "interband_onset_eV": null, "reflectance_percent": {"450 nm": 47, "550 nm": 45, "633 nm": 44, "650 nm": 44}, "permittivity_at_633_nm": {"ε1": 4.5, "ε2": 14}, "dip_in_reflectance": {"wavelength_nm": 670, "reflectance_percent": 44}, "interband_ε2": {"0.5 eV": 54, "0.75 eV": 30, "1 eV": 24, "1.25 eV": 19, "1.5 eV": 15, "2 eV": 14, "3 eV": 14, "5 eV": 7.0}, "colour_CIELAB": {"L*": 73, "a*": -1, "b*": -2, "C*": 3}, "sunlight_absorbed_by_an_opaque_piece_percent": 48, "daylight_through_a_10_nm_film_percent": 29, "width_of_hyperbolic_range_eV": 0.0, "absorption_of_a_small_sphere_in_water_um2_per_um3": {"400 to 700 nm": 15, "700 to 1350 nm": 7.6}, "mean_interband_ε2_from_800_to_2500_nm": 26}, "ground_state": {"method": "r²SCAN", "program": "dft", "energy_above_hull_meV_per_atom": 49, "magnetic_order": "none"}, "notes_on_the_results": {"notes": ["The free electrons' plasma energy is 3.47 eV (3.7 at 12° from c, 3.7 along b and 2.9 at 37° from a). The plasmon is given for light polarised in the direction in which the crystal conducts best. That polarisation's ε₁ first rises through zero at 1.72 eV, but with an ε₂ of 11 that is too damped to count as a plasmon. The lowest zero that is sharp, or has little loss, is the plasmon at 10.30 eV.", "For light polarised in the direction in which the crystal conducts best, the ε₂ of the transitions between bands is already over 1 at 0.3 eV, the lowest energy that is looked at, so no onset is given. A clear window, in which it stays under 1 just above the plasmon, is looked for only where the plasmon lies under 5 eV.", "At 633 nm, depending on the polarisation, the reflectance runs from 42 to 46%, a contrast of 4 points.", "The absorption of a small sphere of it in water has no strong, clear peak between 0.5 and 5 eV, but rises to 72 μm² per μm³ by 5 eV. The sphere's plasmon needs ε₁ near −3.5 and a small ε₂.", "From 2.59 eV to 3.46 eV, ε₁ is negative for one polarisation and positive for another, and that is the widest of several such stretches. But to count as hyperbolic it has to be larger in size than ε₂ in both, and no such range is 0.05 eV wide. Within that stretch it comes nearest at 3.26 eV, where ε is −1.0 + 14i along b and 1.0 + 14i at 38° from a."]}, "run_times": {"this_property": ["r²SCAN single point with independent-particle optics (9 atoms, 288 k-points, 188 bands, k·p interpolation between the k-points): 4.3 min on 4 vCPUs (AMD EPYC)."]}}